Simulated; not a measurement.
{"formula": "Cd7ZnTe8", "space_group": "F-43m", "property": "point defect", "of": {"defect": "interstitial Te"}, "method": {"name": "r²SCAN+rVV10 supercell at one k-point, searched from several starting structures in PBEsol, corrected for its size, and set against HSE06's band edges", "program": "VASP 6.6.1, with our DFT code for the band edges and the permittivity, and pydefect 0.10.1 for the correction", "known_error": "This sort of defect wasn't checked systematically, but donors' levels deeper than 0.1 eV were 0.4 eV from measured ones on average, and anion vacancies' 0.6 eV; formation energies were 0.5 eV off for Schottky and Frenkel pairs, nearly all in halides, and a like calculation of neutral oxygen vacancies was 0.8 eV off."}, "notes": ["Charges from +2 to −2 were calculated, in a supercell of 64 atoms whose images lie 12.9 Å apart. There, at one mean-value k-point, away from Γ, VASP relaxed 16 defect structures with PBEsol, and then, with r²SCAN+rVV10, the best at each charge that the defect held. A relaxation stops, often at its first step in the second functional, once it is predicted to gain under 4 meV more in the first or 8 meV in the second, and that gain is counted. One that runs out of steps may have up to 50 meV left. The size correction (after Kumagai and Oba) uses a static permittivity of 10.5.", "Each charge's spin was chosen in PBEsol, at a k-point that splits degenerate levels, so a higher one may be the true one. Only its likeliest places were calculated, so a lower one may have been missed. Only the nearest neighbours are listed, so longer bonds may be left out.", "The remaining notes are on the crystal's structure and ground state.", "Without spin–orbit coupling, a narrow gap in r²SCAN+rVV10 of a compound of Sb, Te, Hg or Tl can be too wide as well as too narrow.", "With spin–orbit coupling a gap in r²SCAN+rVV10 is usually too narrow, so it needn't be nearer the real one than the gap without."], "caution": "The crystal's structure or ground state is in some doubt; see the notes after the results.", "structure": {"cell": {"a": 12.924}, "sites": [["Cd", "4a", 0, 0, 0], ["Cd", "24g", 0.0015, 0.25, 0.25], ["Zn", "4b", 0.5, 0.5, 0.5], ["Te", "16e", 0.3804, 0.3804, 0.3804], ["Te", "16e", 0.8749, 0.8749, 0.8749]], "relaxed_in": "r²SCAN+rVV10", "starting_structure": "an ordered model of a disordered alloy, made by putting other elements into a structure from the Materials Project or the Crystallography Open Database and relaxing it with the learned potential PET-OMat"}, "values": {"host_band_gap_eV": 1.61, "stable_charges": [1, 0], "transition_levels": [{"charges": "+1/0", "above_valence_band_eV": 0.31, "below_conduction_band_eV": 1.29}], "formation_energy_with_fermi_level_at_valence_band_top_eV": {"+2": 1.42, "+1": 1.2, "0": 1.51, "-1": 3.94, "-2": 5.41}, "formation_energy_with_fermi_level_in_mid_gap_eV": 1.51, "growth_for_these_energies": {"favours_the_defect": "most", "chemical_potentials_from_elements_at_0_K_eV": {"Te": 0.0}, "in_equilibrium_with": ["the phases into which the crystal would decompose, in its place", "elemental Te"]}, "opposite_growth": {"chemical_potentials_from_elements_at_0_K_eV": {"Te": -1.03}, "in_equilibrium_with": ["the phases into which the crystal would decompose, in its place", "elemental Cd", "solid ZnTe from the Materials Project"], "adds_to_formation_energy_eV": 1.03}, "unpaired_electrons": {"+1": 1, "0": 0}, "capture_of_a_carrier": {"charge_before": 1, "captures": "electron", "zero_phonon_line_eV": 1.29, "relaxation_energy_eV": 0.14, "mean_phonon_energy_meV": 17, "huang_rhys_factor": 8.3, "classical_barrier_to_nonradiative_capture_eV": 2.32, "emission_peak_if_radiative_eV": 1.15, "emission_width_at_300_K_eV": 0.21}}, "ground_state": {"method": "r²SCAN+rVV10", "program": "our DFT code", "energy_above_hull_meV_per_atom": 7, "magnetic_order": "none"}, "notes_on_the_results": {"notes": ["Aligned by the mean electrostatic potential, HSE06's valence-band top lies 0.22 eV below r²SCAN+rVV10's, and its conduction-band bottom 0.20 eV above r²SCAN+rVV10's, whose gap is 1.18 eV with the supercell's settings. These values leave out spin–orbit coupling, which narrows the ground state's gap by 0.26 eV. Unless it is said below, a deep level stays put while those edges move, so its depth changes by that edge's shift.", "No negative state was found to be stable in the gap (though the crossing (0/−2) lies only 0.34 eV inside the conduction band).", "At a charge of 0, it has 3 Cd at 2.77 to 2.96 Å and 1 Te at 2.83 Å, and one Te atom has moved 1.4 Å away from it. At a charge of +1, with one unpaired electron and 64% of the atoms' spin on two Te, it has 1 Te at 2.76 Å and 3 Cd at 2.83 to 3.00 Å, and one Te atom has moved 1.5 Å away from it.", "At a charge of +2 it or the atoms near it can rearrange, but the best such structure that was found misses being stable by 0.22 eV where it comes nearest: it has 3 Te at 2.92 to 2.95 Å and 3 Cd at 3.03 Å.", "These energies put the crystal 7 meV per atom above its competing phases of other formulas, which is within the functional's error, so it is taken as level with them, which narrows the chemical potentials' range or fixes them.", "At a charge of +1 the defect can capture an electron from the conduction-band bottom, which frees 1.29 eV. The atoms then move, by 4.1 amu^½ Å in mass-weighted distance, and give 0.14 eV to phonons, so the emission peaks at 1.15 eV. Of that relaxation, 0.05 eV is the correction for the cell's size, mostly for the ions' polarisation beyond it. The motion and its forces are only those within the cell. By the forces that set off that motion, the phonons' mean energy is 17 meV, and so the Huang–Rhys factor is 8.3. That makes the band 0.12 eV wide at half its height in the cold, and 0.21 eV at 300 K. The two states' parabolas cross 2.3 eV up, which is the classical barrier to capture without light. Any error in HSE06's gap passes into these energies. Stiff modes rule the phonons' mean energy, so the Huang–Rhys factor is a lower bound. In our tests in GaN, this method's emission peaks were 0.15 to 0.9 eV too low.", "The remaining notes are on the crystal's structure and ground state.", "The ground state's band edges weren't searched for again with spin–orbit coupling, so its gap with that may be too wide."]}, "run_times": {"this_property": ["Our DFT code, r²SCAN single point, 2 runs (16 atoms): 9 s (16 k-points) and 15 s (4×4×4 k-mesh) on 4 vCPUs (AMD EPYC).", "Our DFT code, r²SCAN single point with band energies, 3 runs (16 atoms): from 8 s (16 k-points, bands at 2 k-points) to 26 s (16 k-points, bands at 22 k-points) on 4 vCPUs (AMD EPYC), summing to 53 s.", "Our DFT code, HSE06 single point (16 atoms, 3×3×3 k-mesh): 67 s on 16 vCPUs (AMD EPYC).", "Our DFT code, r²SCAN DFPT Γ-point phonons, permittivity and Born charges with their ground state (16 atoms, 4×4×4 k-mesh, 4×4×4 k-mesh for the density and further k-points of its own for the field's response): 3.0 min on 16 vCPUs (AMD EPYC).", "pydefect, finite-size charge corrections, 16 runs: 2 to 3 s each on 4 vCPUs (AMD EPYC), summing to 36 s.", "Its runs, timed or not, include those on the perfect crystal, and any on an element, but not those behind its hull of competing phases."]}}